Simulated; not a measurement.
{"formula": "CaSnO3", "space_group": "Pnma", "property": "the elastic constants, and the bulk, shear and Young's moduli", "method": {"name": "small strains, starting from the crystal as relaxed in AM05", "program": "VASP 6.6.1", "run_in": "AM05", "as_run": ["VASP strained the relaxed crystal, in AM05."], "in_general": "The cell is strained slightly along each independent direction, its atoms are relaxed, and the elastic constants are read from the stresses, in the ground state's own method and magnetic order. The moduli are Hill's means for a dense polycrystal at 0 K. They say how a perfect crystal gives at first, and nothing of when it yields or breaks. Our DFT code, VASP or ABINIT gives the forces and stresses, and our own scripts fit the constants to them. Outside our DFT code they also relax the atoms, and they correct VASP's stress for its cutoff."}, "notes": ["VASP strained the relaxed crystal, in AM05."], "values": {"bulk_modulus_in_GPa": 153, "shear_modulus_in_GPa": 81, "Young's_modulus_in_GPa": 207}, "structure": {"cell": {"a": 5.691, "b": 7.898, "c": 5.512}, "sites": [["Ca", "4c", 0.0548, 0.25, 0.4849], ["Sn", "4a", 0, 0, 0], ["O", "4c", 0.458, 0.25, 0.6075], ["O", "8d", 0.2007, 0.5565, 0.6971]], "relaxed_in": "AM05", "starting_structure": "a measured one from the Crystallography Open Database"}, "notes_on_the_results": {"notes": ["Elastic constants in GPa (atoms relaxed under strains of about 1%, x along a and y in the plane of a and b): C₁₁ = 282, C₁₂ = 93.8, C₁₃ = 110, C₂₂ = 259, C₂₃ = 91.9, C₃₃ = 245, C₄₄ = 71.9, C₅₅ = 83.1, C₆₆ = 90.5.", "A polycrystal, by Hill's mean: bulk modulus 153 GPa, shear modulus 81.4 GPa, Young's modulus 207 GPa, Poisson's ratio 0.27."]}, "run_times": {"this_calculation": ["The learned potential PET-OMat, finite-difference Hessian to precondition DFT's relaxation, 7 runs (20 atoms): 8 to 10 s each on 4 vCPUs (Intel Xeon), summing to 63 s.", "VASP, AM05 relaxation in a fixed cell for the elastic constants, 7 runs (20 atoms, 72 k-points): from 2.4 min (2 steps) to 5.8 min (3 steps) on 32 vCPUs (AMD EPYC), summing to 29 min.", "Together these used 15 vCPU-hours."]}}